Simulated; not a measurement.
{"formula": "NaAg2YF6", "space_group": "C2/m", "property": "band gap", "method": {"name": "HSE06, without phonons or spin–orbit coupling, but for the values that name the coupling", "program": "dft"}, "notes": ["The change that spin–orbit coupling makes to the gap is from HSE06 made self-consistent with it.", "Coordinates of k are in the reciprocal axes of the conventional cell."], "values": {"band_gap_eV": 4.39, "gap_type": "indirect", "valence_top_at": "zone-boundary point k = (1, 0, 0)", "conduction_bottom_at": "Γ", "least_direct_gap_eV": 4.49, "least_direct_gap_at": "Γ", "band_gap_with_spin_orbit_eV": 4.26, "least_direct_gap_with_spin_orbit_eV": 4.39}, "structure": {"cell": {"a": 10.222, "b": 6.036, "c": 5.925, "beta": 125.19}, "sites": [["Na", "2a", 0, 0, 0], ["Ag", "4i", 0.2466, 0, 0.7711], ["Y", "2d", 0, 0.5, 0.5], ["F", "4i", 0.2583, 0, 0.3984], ["F", "8j", 0.0748, 0.2524, 0.8184]], "relaxed_in": "r²SCAN", "starting_structure": "a calculated one from the Alexandria database"}, "ground_state": {"method": "r²SCAN", "program": "dft", "energy_above_hull_meV_per_atom": 79, "band_gap_eV": 2.88, "magnetic_order": "none"}, "notes_on_the_results": {"notes": ["The remaining notes are on the crystal's structure and ground state.", "The crystal's relaxation began in space group P-1 with 10 atoms in the primitive cell, and ended within 0.03 Å of the higher symmetry of space group C2/m."], "on_the_method": {"known_error": "In our tests on ten ionic halides to which it gave 4 to 6 eV, HSE06 was 1.1 to 2.6 eV narrower than the measured band gap."}}, "run_times": {"this_property": ["HSE06 single point with band energies, 2 runs (10 atoms): 8 s (60 k-points, bands at 7 k-points) and 25 s (4×4×4 k-mesh, bands at 1 k-point) on 16 vCPUs.", "r²SCAN+SOC single point with band energies (10 atoms, 48 k-points, with a search for the band edges over many further k-points): 12 s on 16 vCPUs (Intel Xeon).", "HSE06+SOC single point with band energies (10 atoms, 60 k-points, bands at 1 k-point): 43 s on 16 vCPUs (AMD EPYC).", "Together these used 23 vCPU-minutes."]}}